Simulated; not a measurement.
{"material": "amorphous Nb₀.₈Tb₀.₂O₂.₃ on GaN", "family": "amorphous insulators on GaN and silicon carbide", "design": {"channel": "GaN", "host": "Nb", "guest": "Tb", "share": 0.2, "nitrogen": 0}, "what": "one periodic stack of amorphous Nb₀.₈Tb₀.₂O₂.₃ and GaN(0001), with two interfaces", "formula": "Ga120Nb24Tb6H18N120O78", "method": "Quenched from the melt with the learned potential PET-MAD, and partly relaxed in r²SCAN (our DFT code) with the channel's inner planes held. The barriers use this stack's line-up, HSE06 edges for the channel, and dielectric-dependent PBE0 edges for the vibrating glass. The channel is two mirrored halves, whose backs are capped with hydrogen and face each other across a gap.", "check_against_measurements": {"summary": "Barriers for holes were compared with 18 photoemission values from three groups, mostly of simple oxides on GaN. A change of insulator within one group's values was 0.63 eV off, against 1.03 eV for predicting no change, but among the metal oxides alone it was hardly better than predicting no change. Barriers for electrons failed the same check (1.6 eV off, no better than no change), and oxynitrides, the interface's own dipole and the other properties are unchecked.", "properties": {"barrier for holes": {"bar": "missed, with an error in a change of 0.63 eV, where 0.5 was allowed and predicting no change gives 1.03", "least_change_taken_as_resolved": "0.65 eV"}}, "failed": {"barrier for electrons": "an error in a change of 1.63 eV, against a bar of 0.50 and 1.60 for predicting no change"}}, "known_limit": "Against 12 measured cases on GaN and SiC, ten of this method's conduction edges were within about 0.8 eV, as often high as low. MgO's was about 3 eV too low, and that of an oxide of Al and Ti 1.5 eV too high. So a change in the barrier for electrons between insulators was no better than predicting none. Where our DFT code holds a lanthanide's 4f shell in the core, it uses pslibrary's PAW files with an added f projector. That projector was set by agreement with VASP, so a repeat in VASP isn't wholly independent.", "caveats": ["The learned potential treated Tb as Y. DFT has Tb with its 4f shell in the core, so the edges leave out any 4f levels.", "By our own rule, a cell is partly crystallised if its cations' strongest Bragg peak is over half a perfect crystal's. Glassy ones have 0.15 to 0.4 of it, and some lie between.", "The hybrid's gaps of these glasses can miss those of real films by about 2 eV either way. Silica's is 9.9 eV against a measured 8.9 (Afanas'ev and Stesmans, 2000), and MgO's barriers on GaN are 2.3 eV for holes and 0.1 for electrons, against a measured 1.2 and 2.8 (Supardan and colleagues, 2019)."], "quench_ps": 13.8, "partly_crystallised": false, "strongest_bragg_peak_of_the_cations": 0.258, "barriers_ev": {"electrons": 1.031, "holes": 0.986}, "r2scan_gap_at_one_k_point_ev": 2.376, "largest_force_left_ev_angstrom": 0.074, "structure_from_learned_potential": {"lattice_angstrom": [[9.567, 5.524, 0.0], [-9.567, 5.524, 0.0], [0.0, 0.0, 48.394]], "sites_fractional": [["Ga", 0.0001, 0.4998, 0.579], ["Ga", 0.17, 0.839, 0.5807], ["Ga", 0.001, 0.9997, 0.5804], ["Ga", 0.1663, 0.3334, 0.5795], ["Ga", 0.3345, 0.6661, 0.5789], ["Ga", 0.3406, 0.1714, 0.5818], ["Ga", 0.5018, 0.501, 0.5781], ["Ga", 0.6678, 0.8328, 0.5784], ["Ga", 0.5066, 0.999, 0.5815], ["Ga", 0.6699, 0.3361, 0.5787], ["Ga", 0.8386, 0.6688, 0.5787], ["Ga", 0.8346, 0.1701, 0.5784], ["N", 0.1673, 0.6692, 0.5676], ["N", 0.3409, 0.0042, 0.568], ["N", 0.1707, 0.1672, 0.5681], ["N", 0.3323, 0.4983, 0.5661], ["N", 0.501, 0.8335, 0.5659], ["N", 0.5027, 0.3339, 0.566], ["N", 0.6708, 0.6673, 0.5663], ["N", 0.8353, 0.002, 0.5669], ["N", 0.6662, 0.1672, 0.5665], ["N", 0.8359, 0.5013, 0.5655], ["N", 0.0034, 0.836, 0.5659], ["N", 0.002, 0.3349, 0.5655], ["Ga", 0.1666, 0.6674, 0.5266], ["Ga", 0.3349, 0.001, 0.5272], ["Ga", 0.1677, 0.1666, 0.5269], ["Ga", 0.3328, 0.4996, 0.5259], ["Ga", 0.5, 0.834, 0.526], ["Ga", 0.4999, 0.3326, 0.526], ["Ga", 0.6675, 0.6667, 0.5259], ["Ga", 0.834, 0.0003, 0.5262], ["Ga", 0.6658, 0.1662, 0.5262], ["Ga", 0.8336, 0.5001, 0.5257], ["Ga", 0.0008, 0.8338, 0.5261], ["Ga", 0.0003, 0.3337, 0.5257], ["N", 0.0, 0.5, 0.5129], ["N", 0.1667, 0.8333, 0.5129], ["N", 0.0, 0.0, 0.5129], ["N", 0.1667, 0.3333, 0.5129], ["N", 0.3333, 0.6667, 0.5129], ["N", 0.3333, 0.1667, 0.5129], ["N", 0.5, 0.5, 0.5129], ["N", 0.6667, 0.8333, 0.5129], ["N", 0.5, 0.0, 0.5129], ["N", 0.6667, 0.3333, 0.5129], ["N", 0.8333, 0.6667, 0.5129], ["N", 0.8333, 0.1667, 0.5129], ["Ga", 0.0, 0.5, 0.4724], ["Ga", 0.1667, 0.8333, 0.4724], ["Ga", 0.0, 0.0, 0.4724], ["Ga", 0.1667, 0.3333, 0.4724], ["Ga", 0.3333, 0.6667, 0.4724], ["Ga", 0.3333, 0.1667, 0.4724], ["Ga", 0.5, 0.5, 0.4724], ["Ga", 0.6667, 0.8333, 0.4724], ["Ga", 0.5, 0.0, 0.4724], ["Ga", 0.6667, 0.3333, 0.4724], ["Ga", 0.8333, 0.6667, 0.4724], ["Ga", 0.8333, 0.1667, 0.4724], ["N", 0.1667, 0.6667, 0.4592], ["N", 0.3333, 1.0, 0.4592], ["N", 0.1667, 0.1667, 0.4592], ["N", 0.3333, 0.5, 0.4592], ["N", 0.5, 0.8333, 0.4592], ["N", 0.5, 0.3333, 0.4592], ["N", 0.6667, 0.6667, 0.4592], ["N", 0.8333, 1.0, 0.4592], ["N", 0.6667, 0.1667, 0.4592], ["N", 0.8333, 0.5, 0.4592], ["N", 0.0, 0.8333, 0.4592], ["N", 1.0, 0.3333, 0.4592], ["Ga", 0.1667, 0.6667, 0.4188], ["Ga", 0.3333, 1.0, 0.4188], ["Ga", 0.1667, 0.1667, 0.4188], ["Ga", 0.3333, 0.5, 0.4188], ["Ga", 0.5, 0.8333, 0.4188], ["Ga", 0.5, 0.3333, 0.4188], ["Ga", 0.6667, 0.6667, 0.4188], ["Ga", 0.8333, 1.0, 0.4188], ["Ga", 0.6667, 0.1667, 0.4188], ["Ga", 0.8333, 0.5, 0.4188], ["Ga", 0.0, 0.8333, 0.4188], ["Ga", 1.0, 0.3333, 0.4188], ["N", 0.0, 0.5, 0.4055], ["N", 0.1667, 0.8333, 0.4055], ["N", 0.0, 0.0, 0.4055], ["N", 0.1667, 0.3333, 0.4055], ["N", 0.3333, 0.6667, 0.4055], ["N", 0.3333, 0.1667, 0.4055], ["N", 0.5, 0.5, 0.4055], ["N", 0.6667, 0.8333, 0.4055], ["N", 0.5, 0.0, 0.4055], ["N", 0.6667, 0.3333, 0.4055], ["N", 0.8333, 0.6667, 0.4055], ["N", 0.8333, 0.1667, 0.4055], ["Ga", 0.0, 0.5, 0.3651], ["Ga", 0.1667, 0.8333, 0.3651], ["Ga", 0.0, 0.0, 0.3651], ["Ga", 0.1667, 0.3333, 0.3651], ["Ga", 0.3333, 0.6667, 0.3651], ["Ga", 0.3333, 0.1667, 0.3651], ["Ga", 0.5, 0.5, 0.3651], ["Ga", 0.6667, 0.8333, 0.3651], ["Ga", 0.5, 0.0, 0.3651], ["Ga", 0.6667, 0.3333, 0.3651], ["Ga", 0.8333, 0.6667, 0.3651], ["Ga", 0.8333, 0.1667, 0.3651], ["N", 0.1667, 0.6667, 0.3519], ["N", 0.3333, 1.0, 0.3519], ["N", 0.1667, 0.1667, 0.3519], ["N", 0.3333, 0.5, 0.3519], ["N", 0.5, 0.8333, 0.3519], ["N", 0.5, 0.3333, 0.3519], ["N", 0.6667, 0.6667, 0.3519], ["N", 0.8333, 1.0, 0.3519], ["N", 0.6667, 0.1667, 0.3519], ["N", 0.8333, 0.5, 0.3519], ["N", 0.0, 0.8333, 0.3519], ["N", 1.0, 0.3333, 0.3519], ["H", 0.3333, 1.0, 0.3308], ["H", 0.1667, 0.1667, 0.3308], ["H", 0.3333, 0.5, 0.3308], ["H", 0.5, 0.8333, 0.3308], ["H", 0.6667, 0.6667, 0.3308], ["H", 0.6667, 0.1667, 0.3308], ["H", 0.8333, 0.5, 0.3308], ["H", 0.0, 0.8333, 0.3308], ["H", 1.0, 0.3333, 0.3308], ["Ga", 0.0013, 0.5026, 0.9987], ["Ga", 0.165, 0.8322, 0.9977], ["Ga", 0.9983, 0.0007, 0.9999], ["Ga", 0.1651, 0.3366, 0.0016], ["Ga", 0.3311, 0.6698, 0.0009], ["Ga", 0.3316, 0.1685, 0.9981], ["Ga", 0.4992, 0.5021, 0.999], ["Ga", 0.6638, 0.8359, 0.0014], ["Ga", 0.5013, 0.0034, 0.002], ["Ga", 0.6663, 0.3354, 0.0], ["Ga", 0.8317, 0.6715, 0.9998], ["Ga", 0.8347, 0.168, 0.0032], ["N", 0.1643, 0.6678, 0.0135], ["N", 0.3309, 0.0015, 0.0118], ["N", 0.166, 0.1681, 0.0135], ["N", 0.3341, 0.5034, 0.0128], ["N", 0.4978, 0.835, 0.0144], ["N", 0.4985, 0.3347, 0.012], ["N", 0.6636, 0.6677, 0.0138], ["N", 0.8325, 0.9993, 0.0139], ["N", 0.6674, 0.1706, 0.0146], ["N", 0.8338, 0.5038, 0.0118], ["N", 0.0009, 0.8354, 0.0124], ["N", 0.9997, 0.3378, 0.0139], ["Ga", 0.1661, 0.667, 0.0534], ["Ga", 0.332, 1.0, 0.0529], ["Ga", 0.1669, 0.1665, 0.0535], ["Ga", 0.3342, 0.5009, 0.0535], ["Ga", 0.4997, 0.8333, 0.0542], ["Ga", 0.4994, 0.3333, 0.053], ["Ga", 0.6662, 0.6664, 0.0537], ["Ga", 0.8336, 0.9993, 0.0541], ["Ga", 0.6665, 0.1673, 0.0543], ["Ga", 0.8339, 0.5007, 0.053], ["Ga", 0.0006, 0.8336, 0.053], ["Ga", 0.0005, 0.3349, 0.0541], ["N", 0.0, 0.5, 0.0669], ["N", 0.1667, 0.8333, 0.0669], ["N", 0.0, 0.0, 0.0669], ["N", 0.1667, 0.3333, 0.0669], ["N", 0.3333, 0.6667, 0.0669], ["N", 0.3333, 0.1667, 0.0669], ["N", 0.5, 0.5, 0.0669], ["N", 0.6667, 0.8333, 0.0669], ["N", 0.5, 0.0, 0.0669], ["N", 0.6667, 0.3333, 0.0669], ["N", 0.8333, 0.6667, 0.0669], ["N", 0.8333, 0.1667, 0.0669], ["Ga", 0.0, 0.5, 0.1073], ["Ga", 0.1667, 0.8333, 0.1073], ["Ga", 0.0, 0.0, 0.1073], ["Ga", 0.1667, 0.3333, 0.1073], ["Ga", 0.3333, 0.6667, 0.1073], ["Ga", 0.3333, 0.1667, 0.1073], ["Ga", 0.5, 0.5, 0.1073], ["Ga", 0.6667, 0.8333, 0.1073], ["Ga", 0.5, 0.0, 0.1073], ["Ga", 0.6667, 0.3333, 0.1073], ["Ga", 0.8333, 0.6667, 0.1073], ["Ga", 0.8333, 0.1667, 0.1073], ["N", 0.1667, 0.6667, 0.1206], ["N", 0.3333, 1.0, 0.1206], ["N", 0.1667, 0.1667, 0.1206], ["N", 0.3333, 0.5, 0.1206], ["N", 0.5, 0.8333, 0.1206], ["N", 0.5, 0.3333, 0.1206], ["N", 0.6667, 0.6667, 0.1206], ["N", 0.8333, 1.0, 0.1206], ["N", 0.6667, 0.1667, 0.1206], ["N", 0.8333, 0.5, 0.1206], ["N", 0.0, 0.8333, 0.1206], ["N", 1.0, 0.3333, 0.1206], ["Ga", 0.1667, 0.6667, 0.161], ["Ga", 0.3333, 1.0, 0.161], ["Ga", 0.1667, 0.1667, 0.161], ["Ga", 0.3333, 0.5, 0.161], ["Ga", 0.5, 0.8333, 0.161], ["Ga", 0.5, 0.3333, 0.161], ["Ga", 0.6667, 0.6667, 0.161], ["Ga", 0.8333, 1.0, 0.161], ["Ga", 0.6667, 0.1667, 0.161], ["Ga", 0.8333, 0.5, 0.161], ["Ga", 0.0, 0.8333, 0.161], ["Ga", 1.0, 0.3333, 0.161], ["N", 0.0, 0.5, 0.1742], ["N", 0.1667, 0.8333, 0.1742], ["N", 0.0, 0.0, 0.1742], ["N", 0.1667, 0.3333, 0.1742], ["N", 0.3333, 0.6667, 0.1742], ["N", 0.3333, 0.1667, 0.1742], ["N", 0.5, 0.5, 0.1742], ["N", 0.6667, 0.8333, 0.1742], ["N", 0.5, 0.0, 0.1742], ["N", 0.6667, 0.3333, 0.1742], ["N", 0.8333, 0.6667, 0.1742], ["N", 0.8333, 0.1667, 0.1742], ["Ga", 0.0, 0.5, 0.2147], ["Ga", 0.1667, 0.8333, 0.2147], ["Ga", 0.0, 0.0, 0.2147], ["Ga", 0.1667, 0.3333, 0.2147], ["Ga", 0.3333, 0.6667, 0.2147], ["Ga", 0.3333, 0.1667, 0.2147], ["Ga", 0.5, 0.5, 0.2147], ["Ga", 0.6667, 0.8333, 0.2147], ["Ga", 0.5, 0.0, 0.2147], ["Ga", 0.6667, 0.3333, 0.2147], ["Ga", 0.8333, 0.6667, 0.2147], ["Ga", 0.8333, 0.1667, 0.2147], ["N", 0.1667, 0.6667, 0.2279], ["N", 0.3333, 1.0, 0.2279], ["N", 0.1667, 0.1667, 0.2279], ["N", 0.3333, 0.5, 0.2279], ["N", 0.5, 0.8333, 0.2279], ["N", 0.5, 0.3333, 0.2279], ["N", 0.6667, 0.6667, 0.2279], ["N", 0.8333, 1.0, 0.2279], ["N", 0.6667, 0.1667, 0.2279], ["N", 0.8333, 0.5, 0.2279], ["N", 0.0, 0.8333, 0.2279], ["N", 1.0, 0.3333, 0.2279], ["H", 0.3333, 1.0, 0.249], ["H", 0.1667, 0.1667, 0.249], ["H", 0.3333, 0.5, 0.249], ["H", 0.5, 0.8333, 0.249], ["H", 0.6667, 0.6667, 0.249], ["H", 0.6667, 0.1667, 0.249], ["H", 0.8333, 0.5, 0.249], ["H", 0.0, 0.8333, 0.249], ["H", 1.0, 0.3333, 0.249], ["O", 0.3214, 0.6478, 0.7045], ["Nb", 0.8237, 0.5188, 0.7907], ["Nb", 0.7986, 0.3469, 0.8498], ["O", 0.6689, 0.3135, 0.9619], ["O", 0.1526, 0.8027, 0.9601], ["O", 0.1533, 0.9664, 0.6659], ["O", 0.6551, 0.4939, 0.6598], ["O", 0.2943, 0.6594, 0.8328], ["Tb", 0.2836, 0.8158, 0.738], ["O", 0.2577, 0.3809, 0.7276], ["O", 0.6094, 0.153, 0.6652], ["O", 0.3106, 0.1774, 0.96], ["O", 0.6917, 0.3658, 0.6169], ["O", 0.5124, 0.6313, 0.7627], ["Tb", 0.0234, 0.3378, 0.8961], ["Nb", 0.4679, 0.8417, 0.9394], ["O", 0.7626, 0.9171, 0.7742], ["Nb", 0.8169, 0.5031, 0.6407], ["O", 0.7756, 0.8781, 0.8348], ["O", 0.5155, 0.6404, 0.6649], ["O", 0.3497, 0.6605, 0.6165], ["Nb", 0.5148, 0.1785, 0.7059], ["O", 0.649, 0.4542, 0.7773], ["O", 0.9164, 0.5205, 0.76], ["Nb", 0.8543, 0.8771, 0.8027], ["O", 0.9754, 0.4724, 0.6175], ["O", 0.8564, 0.203, 0.8616], ["O", 0.6399, 0.8284, 0.963], ["O", 0.4869, 0.4787, 0.6153], ["O", 0.7697, 0.9547, 0.8881], ["Nb", 0.2241, 0.0419, 0.7893], ["O", 0.4442, 0.2427, 0.7316], ["Tb", 0.3629, 0.0177, 0.6489], ["O", 0.4403, 0.2239, 0.6731], ["O", 0.2169, 0.9602, 0.7566], ["O", 0.9045, 0.7736, 0.8643], ["O", 0.1223, 0.2129, 0.9097], ["Nb", 0.9818, 0.6564, 0.87], ["O", 0.3146, 0.3731, 0.6642], ["O", 0.5152, 0.522, 0.9602], ["O", 0.8361, 0.7078, 0.7951], ["O", 0.7839, 0.5036, 0.8576], ["Nb", 0.0182, 0.8584, 0.6421], ["Nb", 0.6548, 0.6806, 0.9432], ["O", 0.3244, 0.8176, 0.916], ["Nb", 0.4533, 0.3625, 0.6455], ["O", 0.8959, 0.1862, 0.664], ["Nb", 0.6744, 0.0669, 0.8795], ["Nb", 0.6123, 0.8049, 0.7495], ["O", 0.874, 0.4183, 0.6673], ["O", 0.7891, 0.6036, 0.7096], ["O", 0.8285, 0.1908, 0.6161], ["O", 0.8332, 0.1684, 0.965], ["Tb", 0.4464, 0.4024, 0.7564], ["O", 0.6338, 0.9164, 0.6656], ["Nb", 0.499, 0.7616, 0.6407], ["Nb", 0.6972, 0.6705, 0.6897], ["O", 0.1595, 0.3315, 0.9635], ["Nb", 0.172, 0.6598, 0.6751], ["O", 0.182, 0.5509, 0.9087], ["Nb", 0.7062, 0.0856, 0.6486], ["Nb", 0.1532, 0.1813, 0.9457], ["O", 0.3355, 0.23, 0.7868], ["Nb", 0.7055, 0.1862, 0.9445], ["O", 0.8729, 0.6672, 0.6165], ["O", 0.1446, 0.4792, 0.6669], ["O", 0.5295, 0.9245, 0.8626], ["O", 0.1008, 0.6674, 0.7096], ["O", 0.3741, 0.1962, 0.6205], ["O", 0.1794, 0.8786, 0.6178], ["O", 0.5297, 0.9892, 0.6202], ["O", 0.8417, 0.7826, 0.665], ["O", 0.005, 0.0242, 0.9618], ["O", 0.0307, 0.6774, 0.6559], ["Nb", 0.1317, 0.6585, 0.9355], ["O", 0.9869, 0.9719, 0.618], ["O", 0.5141, 0.5191, 0.7098], ["O", 0.0438, 0.0147, 0.8001], ["O", 0.3312, 0.6995, 0.9629], ["O", 0.5021, 0.88, 0.7473], ["O", 0.7011, 0.2648, 0.717], ["O", 0.5961, 0.0292, 0.9167], ["O", 0.7197, 0.676, 0.9077], ["Tb", 0.8743, 0.4712, 0.716], ["O", 0.2266, 0.7201, 0.7791], ["O", 0.6302, 0.2072, 0.8654], ["O", 0.5329, 0.0123, 0.9642], ["O", 0.6926, 0.8025, 0.7144], ["O", 0.1212, 0.3204, 0.6173], ["O", 0.5523, 0.6788, 0.8643], ["O", 0.8171, 0.2678, 0.9135], ["O", 0.2706, 0.9413, 0.8142], ["O", 0.6443, 0.8118, 0.6161], ["O", 0.792, 0.3524, 0.8109], ["Nb", 0.7319, 0.7824, 0.8742], ["O", 0.986, 0.4701, 0.8663], ["O", 0.0012, 0.6579, 0.9092], ["Tb", 0.3631, 0.7123, 0.876], ["Nb", 0.0031, 0.3416, 0.6406], ["O", 0.3375, 0.8017, 0.6595], ["O", 0.8051, 0.6958, 0.9629], ["O", 0.5192, 0.7374, 0.9175], ["O", 0.1683, 0.7622, 0.8611], ["Nb", 0.1996, 0.7348, 0.816], ["Nb", 0.338, 0.4886, 0.6982], ["O", 0.3996, 0.987, 0.7051], ["O", 0.0232, 0.515, 0.9604], ["O", 0.0012, 0.6297, 0.8187]]}, "structure_after_r2scan": {"lattice_angstrom": [[9.567, 5.524, 0.0], [-9.567, 5.524, 0.0], [0.0, 0.0, 48.394]], "sites_fractional": [["Ga", 0.9984, 0.4974, 0.5792], ["Ga", 0.1684, 0.837, 0.5807], ["Ga", 0.9993, 0.9974, 0.5806], ["Ga", 0.1648, 0.3314, 0.5797], ["Ga", 0.3332, 0.6643, 0.579], ["Ga", 0.3391, 0.1696, 0.5819], ["Ga", 0.4996, 0.4989, 0.5784], ["Ga", 0.6658, 0.8309, 0.5789], ["Ga", 0.5049, 0.9976, 0.5813], ["Ga", 0.6684, 0.3344, 0.5786], ["Ga", 0.8373, 0.6667, 0.5787], ["Ga", 0.8329, 0.1683, 0.5783], ["N", 0.1659, 0.6672, 0.5676], ["N", 0.3393, 0.0027, 0.568], ["N", 0.1691, 0.1652, 0.5682], ["N", 0.3307, 0.4965, 0.5661], ["N", 0.4997, 0.8319, 0.566], ["N", 0.5013, 0.3325, 0.566], ["N", 0.6689, 0.6656, 0.5665], ["N", 0.8336, 0.9999, 0.567], ["N", 0.665, 0.1659, 0.5663], ["N", 0.8348, 0.4996, 0.5655], ["N", 0.0021, 0.8343, 0.5659], ["N", 0.0007, 0.3331, 0.5656], ["Ga", 0.1664, 0.6671, 0.5266], ["Ga", 0.3348, 0.0009, 0.5271], ["Ga", 0.1674, 0.1664, 0.527], ["Ga", 0.3326, 0.4993, 0.526], ["Ga", 0.4999, 0.8338, 0.526], ["Ga", 0.4997, 0.3325, 0.5261], ["Ga", 0.6672, 0.6666, 0.526], ["Ga", 0.8338, 1.0, 0.5264], ["Ga", 0.6657, 0.1661, 0.5261], ["Ga", 0.8336, 0.5, 0.5257], ["Ga", 0.0006, 0.8337, 0.5261], ["Ga", 0.0004, 0.3336, 0.5257], ["N", 0.0, 0.5, 0.5129], ["N", 0.1667, 0.8333, 0.5129], ["N", 0.0, 0.0, 0.5129], ["N", 0.1667, 0.3333, 0.5129], ["N", 0.3333, 0.6667, 0.5129], ["N", 0.3333, 0.1667, 0.5129], ["N", 0.5, 0.5, 0.5129], ["N", 0.6667, 0.8333, 0.5129], ["N", 0.5, 0.0, 0.5129], ["N", 0.6667, 0.3333, 0.5129], ["N", 0.8333, 0.6667, 0.5129], ["N", 0.8333, 0.1667, 0.5129], ["Ga", 0.0, 0.5, 0.4724], ["Ga", 0.1667, 0.8333, 0.4724], ["Ga", 0.0, 0.0, 0.4724], ["Ga", 0.1667, 0.3333, 0.4724], ["Ga", 0.3333, 0.6667, 0.4724], ["Ga", 0.3333, 0.1667, 0.4724], ["Ga", 0.5, 0.5, 0.4724], ["Ga", 0.6667, 0.8333, 0.4724], ["Ga", 0.5, 0.0, 0.4724], ["Ga", 0.6667, 0.3333, 0.4724], ["Ga", 0.8333, 0.6667, 0.4724], ["Ga", 0.8333, 0.1667, 0.4724], ["N", 0.1667, 0.6667, 0.4592], ["N", 0.3333, 1.0, 0.4592], ["N", 0.1667, 0.1667, 0.4592], ["N", 0.3333, 0.5, 0.4592], ["N", 0.5, 0.8333, 0.4592], ["N", 0.5, 0.3333, 0.4592], ["N", 0.6667, 0.6667, 0.4592], ["N", 0.8333, 1.0, 0.4592], ["N", 0.6667, 0.1667, 0.4592], ["N", 0.8333, 0.5, 0.4592], ["N", 0.0, 0.8333, 0.4592], ["N", 1.0, 0.3333, 0.4592], ["Ga", 0.1667, 0.6667, 0.4188], ["Ga", 0.3333, 1.0, 0.4188], ["Ga", 0.1667, 0.1667, 0.4188], ["Ga", 0.3333, 0.5, 0.4188], ["Ga", 0.5, 0.8333, 0.4188], ["Ga", 0.5, 0.3333, 0.4188], ["Ga", 0.6667, 0.6667, 0.4188], ["Ga", 0.8333, 1.0, 0.4188], ["Ga", 0.6667, 0.1667, 0.4188], ["Ga", 0.8333, 0.5, 0.4188], ["Ga", 0.0, 0.8333, 0.4188], ["Ga", 1.0, 0.3333, 0.4188], ["N", 0.0, 0.5, 0.4055], ["N", 0.1667, 0.8333, 0.4055], ["N", 0.0, 0.0, 0.4055], ["N", 0.1667, 0.3333, 0.4055], ["N", 0.3333, 0.6667, 0.4055], ["N", 0.3333, 0.1667, 0.4055], ["N", 0.5, 0.5, 0.4055], ["N", 0.6667, 0.8333, 0.4055], ["N", 0.5, 0.0, 0.4055], ["N", 0.6667, 0.3333, 0.4055], ["N", 0.8333, 0.6667, 0.4055], ["N", 0.8333, 0.1667, 0.4055], ["Ga", 0.0, 0.5, 0.3651], ["Ga", 0.1667, 0.8333, 0.3651], ["Ga", 0.0, 0.0, 0.3651], ["Ga", 0.1667, 0.3333, 0.3651], ["Ga", 0.3333, 0.6667, 0.3651], ["Ga", 0.3333, 0.1667, 0.3651], ["Ga", 0.5, 0.5, 0.3651], ["Ga", 0.6667, 0.8333, 0.3651], ["Ga", 0.5, 0.0, 0.3651], ["Ga", 0.6667, 0.3333, 0.3651], ["Ga", 0.8333, 0.6667, 0.3651], ["Ga", 0.8333, 0.1667, 0.3651], ["N", 0.1667, 0.6667, 0.3519], ["N", 0.3333, 1.0, 0.3519], ["N", 0.1667, 0.1667, 0.3519], ["N", 0.3333, 0.5, 0.3519], ["N", 0.5, 0.8333, 0.3519], ["N", 0.5, 0.3333, 0.3519], ["N", 0.6667, 0.6667, 0.3519], ["N", 0.8333, 1.0, 0.3519], ["N", 0.6667, 0.1667, 0.3519], ["N", 0.8333, 0.5, 0.3519], ["N", 0.0, 0.8333, 0.3519], ["N", 1.0, 0.3333, 0.3519], ["H", 0.3333, 1.0, 0.3308], ["H", 0.1667, 0.1667, 0.3308], ["H", 0.3333, 0.5, 0.3308], ["H", 0.5, 0.8333, 0.3308], ["H", 0.6667, 0.6667, 0.3308], ["H", 0.6667, 0.1667, 0.3308], ["H", 0.8333, 0.5, 0.3308], ["H", 0.0, 0.8333, 0.3308], ["H", 1.0, 0.3333, 0.3308], ["Ga", 0.0017, 0.5012, 0.9988], ["Ga", 0.1652, 0.83, 0.9976], ["Ga", 0.9988, 0.9993, 0.0], ["Ga", 0.1655, 0.3348, 0.0013], ["Ga", 0.3314, 0.6683, 0.0011], ["Ga", 0.3322, 0.1668, 0.9983], ["Ga", 0.4997, 0.5005, 0.9991], ["Ga", 0.6641, 0.834, 0.0012], ["Ga", 0.5018, 0.0018, 0.0017], ["Ga", 0.6667, 0.3333, 0.9998], ["Ga", 0.8319, 0.6704, 0.9997], ["Ga", 0.8347, 0.1665, 0.003], ["N", 0.1648, 0.6664, 0.0136], ["N", 0.3313, 0.9995, 0.0118], ["N", 0.1667, 0.167, 0.0136], ["N", 0.3344, 0.5018, 0.0128], ["N", 0.4985, 0.8338, 0.0143], ["N", 0.4994, 0.3334, 0.0121], ["N", 0.6639, 0.6665, 0.0139], ["N", 0.8326, 0.9979, 0.0138], ["N", 0.6676, 0.1689, 0.0145], ["N", 0.8339, 0.5025, 0.0117], ["N", 0.0015, 0.8339, 0.0124], ["N", 1.0, 0.336, 0.0138], ["Ga", 0.1661, 0.6669, 0.0535], ["Ga", 0.3321, 0.9997, 0.0528], ["Ga", 0.1669, 0.1665, 0.0535], ["Ga", 0.3341, 0.5006, 0.0534], ["Ga", 0.4998, 0.8333, 0.0541], ["Ga", 0.4996, 0.3332, 0.053], ["Ga", 0.6662, 0.6663, 0.0537], ["Ga", 0.8335, 0.9992, 0.054], ["Ga", 0.6665, 0.1672, 0.0543], ["Ga", 0.8338, 0.5006, 0.0528], ["Ga", 0.0007, 0.8334, 0.053], ["Ga", 0.0005, 0.3347, 0.0539], ["N", 0.0, 0.5, 0.0669], ["N", 0.1667, 0.8333, 0.0669], ["N", 0.0, 0.0, 0.0669], ["N", 0.1667, 0.3333, 0.0669], ["N", 0.3333, 0.6667, 0.0669], ["N", 0.3333, 0.1667, 0.0669], ["N", 0.5, 0.5, 0.0669], ["N", 0.6667, 0.8333, 0.0669], ["N", 0.5, 0.0, 0.0669], ["N", 0.6667, 0.3333, 0.0669], ["N", 0.8333, 0.6667, 0.0669], ["N", 0.8333, 0.1667, 0.0669], ["Ga", 0.0, 0.5, 0.1073], ["Ga", 0.1667, 0.8333, 0.1073], ["Ga", 0.0, 0.0, 0.1073], ["Ga", 0.1667, 0.3333, 0.1073], ["Ga", 0.3333, 0.6667, 0.1073], ["Ga", 0.3333, 0.1667, 0.1073], ["Ga", 0.5, 0.5, 0.1073], ["Ga", 0.6667, 0.8333, 0.1073], ["Ga", 0.5, 0.0, 0.1073], ["Ga", 0.6667, 0.3333, 0.1073], ["Ga", 0.8333, 0.6667, 0.1073], ["Ga", 0.8333, 0.1667, 0.1073], ["N", 0.1667, 0.6667, 0.1206], ["N", 0.3333, 1.0, 0.1206], ["N", 0.1667, 0.1667, 0.1206], ["N", 0.3333, 0.5, 0.1206], ["N", 0.5, 0.8333, 0.1206], ["N", 0.5, 0.3333, 0.1206], ["N", 0.6667, 0.6667, 0.1206], ["N", 0.8333, 1.0, 0.1206], ["N", 0.6667, 0.1667, 0.1206], ["N", 0.8333, 0.5, 0.1206], ["N", 0.0, 0.8333, 0.1206], ["N", 1.0, 0.3333, 0.1206], ["Ga", 0.1667, 0.6667, 0.161], ["Ga", 0.3333, 1.0, 0.161], ["Ga", 0.1667, 0.1667, 0.161], ["Ga", 0.3333, 0.5, 0.161], ["Ga", 0.5, 0.8333, 0.161], ["Ga", 0.5, 0.3333, 0.161], ["Ga", 0.6667, 0.6667, 0.161], ["Ga", 0.8333, 1.0, 0.161], ["Ga", 0.6667, 0.1667, 0.161], ["Ga", 0.8333, 0.5, 0.161], ["Ga", 0.0, 0.8333, 0.161], ["Ga", 1.0, 0.3333, 0.161], ["N", 0.0, 0.5, 0.1742], ["N", 0.1667, 0.8333, 0.1742], ["N", 0.0, 0.0, 0.1742], ["N", 0.1667, 0.3333, 0.1742], ["N", 0.3333, 0.6667, 0.1742], ["N", 0.3333, 0.1667, 0.1742], ["N", 0.5, 0.5, 0.1742], ["N", 0.6667, 0.8333, 0.1742], ["N", 0.5, 0.0, 0.1742], ["N", 0.6667, 0.3333, 0.1742], ["N", 0.8333, 0.6667, 0.1742], ["N", 0.8333, 0.1667, 0.1742], ["Ga", 0.0, 0.5, 0.2147], ["Ga", 0.1667, 0.8333, 0.2147], ["Ga", 0.0, 0.0, 0.2147], ["Ga", 0.1667, 0.3333, 0.2147], ["Ga", 0.3333, 0.6667, 0.2147], ["Ga", 0.3333, 0.1667, 0.2147], ["Ga", 0.5, 0.5, 0.2147], ["Ga", 0.6667, 0.8333, 0.2147], ["Ga", 0.5, 0.0, 0.2147], ["Ga", 0.6667, 0.3333, 0.2147], ["Ga", 0.8333, 0.6667, 0.2147], ["Ga", 0.8333, 0.1667, 0.2147], ["N", 0.1667, 0.6667, 0.2279], ["N", 0.3333, 1.0, 0.2279], ["N", 0.1667, 0.1667, 0.2279], ["N", 0.3333, 0.5, 0.2279], ["N", 0.5, 0.8333, 0.2279], ["N", 0.5, 0.3333, 0.2279], ["N", 0.6667, 0.6667, 0.2279], ["N", 0.8333, 1.0, 0.2279], ["N", 0.6667, 0.1667, 0.2279], ["N", 0.8333, 0.5, 0.2279], ["N", 0.0, 0.8333, 0.2279], ["N", 1.0, 0.3333, 0.2279], ["H", 0.3333, 1.0, 0.249], ["H", 0.1667, 0.1667, 0.249], ["H", 0.3333, 0.5, 0.249], ["H", 0.5, 0.8333, 0.249], ["H", 0.6667, 0.6667, 0.249], ["H", 0.6667, 0.1667, 0.249], ["H", 0.8333, 0.5, 0.249], ["H", 0.0, 0.8333, 0.249], ["H", 1.0, 0.3333, 0.249], ["O", 0.317, 0.6398, 0.704], ["Nb", 0.8302, 0.5089, 0.7895], ["Nb", 0.7995, 0.3366, 0.8497], ["O", 0.6696, 0.3072, 0.9619], ["O", 0.1536, 0.7962, 0.9602], ["O", 0.148, 0.958, 0.6663], ["O", 0.6496, 0.4856, 0.6595], ["O", 0.294, 0.6427, 0.8327], ["Tb", 0.2836, 0.8049, 0.7375], ["O", 0.2539, 0.3771, 0.7287], ["O", 0.6065, 0.1479, 0.6656], ["O", 0.3136, 0.172, 0.9603], ["O", 0.6888, 0.3609, 0.6167], ["O", 0.5193, 0.6295, 0.7628], ["Tb", 0.0248, 0.326, 0.896], ["Nb", 0.4685, 0.8348, 0.9393], ["O", 0.7706, 0.9121, 0.7733], ["Nb", 0.8141, 0.4979, 0.6405], ["O", 0.7764, 0.8543, 0.8332], ["O", 0.5136, 0.6323, 0.6649], ["O", 0.347, 0.655, 0.6165], ["Nb", 0.5065, 0.1706, 0.706], ["O", 0.6561, 0.447, 0.7757], ["O", 0.9248, 0.5055, 0.7596], ["Nb", 0.8617, 0.8669, 0.801], ["O", 0.9719, 0.4662, 0.6175], ["O", 0.8554, 0.1913, 0.8615], ["O", 0.6396, 0.8238, 0.9629], ["O", 0.4801, 0.4738, 0.6155], ["O", 0.7682, 0.9405, 0.8868], ["Nb", 0.2344, 0.0328, 0.7901], ["O", 0.4322, 0.2318, 0.7316], ["Tb", 0.3589, 0.0112, 0.6491], ["O", 0.4357, 0.219, 0.673], ["O", 0.2248, 0.9527, 0.7572], ["O", 0.9064, 0.7597, 0.8646], ["O", 0.1253, 0.2035, 0.9099], ["Nb", 0.9856, 0.6452, 0.8699], ["O", 0.309, 0.3652, 0.6648], ["O", 0.5151, 0.5173, 0.9605], ["O", 0.8484, 0.7013, 0.7922], ["O", 0.7833, 0.4894, 0.8592], ["Nb", 0.0151, 0.8515, 0.6419], ["Nb", 0.6536, 0.6745, 0.9429], ["O", 0.3239, 0.81, 0.9162], ["Nb", 0.448, 0.357, 0.6455], ["O", 0.8893, 0.1799, 0.664], ["Nb", 0.6729, 0.0544, 0.879], ["Nb", 0.6178, 0.8019, 0.7489], ["O", 0.8677, 0.411, 0.6671], ["O", 0.7823, 0.5877, 0.7091], ["O", 0.8255, 0.1857, 0.616], ["O", 0.8314, 0.163, 0.9648], ["Tb", 0.4474, 0.3961, 0.7576], ["O", 0.6249, 0.91, 0.6657], ["Nb", 0.4946, 0.7537, 0.6412], ["Nb", 0.6933, 0.6586, 0.6892], ["O", 0.1599, 0.3248, 0.9634], ["Nb", 0.1677, 0.6521, 0.6747], ["O", 0.1818, 0.5405, 0.9097], ["Nb", 0.6989, 0.0785, 0.6482], ["Nb", 0.156, 0.1746, 0.9459], ["O", 0.3469, 0.2211, 0.7883], ["Nb", 0.7049, 0.1802, 0.944], ["O", 0.869, 0.6619, 0.6163], ["O", 0.1368, 0.4705, 0.6667], ["O", 0.5271, 0.9119, 0.8624], ["O", 0.0975, 0.6604, 0.7091], ["O", 0.3706, 0.1912, 0.6206], ["O", 0.1761, 0.8715, 0.6178], ["O", 0.526, 0.9879, 0.6199], ["O", 0.8395, 0.7704, 0.6648], ["O", 0.0064, 0.0196, 0.9621], ["O", 0.0257, 0.6694, 0.6555], ["Nb", 0.1332, 0.651, 0.9357], ["O", 0.9848, 0.9673, 0.6181], ["O", 0.51, 0.5102, 0.7102], ["O", 0.0527, 0.0021, 0.8008], ["O", 0.3318, 0.6941, 0.9632], ["O", 0.5052, 0.8745, 0.7466], ["O", 0.6907, 0.2536, 0.7179], ["O", 0.6001, 0.0186, 0.9166], ["O", 0.72, 0.6685, 0.9077], ["Tb", 0.8709, 0.457, 0.7157], ["O", 0.2286, 0.7056, 0.779], ["O", 0.6301, 0.1948, 0.8652], ["O", 0.532, 0.0071, 0.964], ["O", 0.6932, 0.7924, 0.7139], ["O", 0.1192, 0.314, 0.6175], ["O", 0.5508, 0.6651, 0.8645], ["O", 0.8172, 0.2608, 0.913], ["O", 0.278, 0.9274, 0.8145], ["O", 0.6416, 0.8114, 0.6165], ["O", 0.7922, 0.3439, 0.811], ["Nb", 0.7321, 0.7686, 0.8732], ["O", 0.9886, 0.4592, 0.8657], ["O", 0.003, 0.6475, 0.9093], ["Tb", 0.3611, 0.6973, 0.8761], ["Nb", 0.9979, 0.3328, 0.6402], ["O", 0.3345, 0.7939, 0.6593], ["O", 0.8045, 0.693, 0.9629], ["O", 0.5174, 0.7267, 0.9178], ["O", 0.1726, 0.7503, 0.8613], ["Nb", 0.2017, 0.7207, 0.8157], ["Nb", 0.334, 0.4799, 0.6989], ["O", 0.3927, 0.9792, 0.7042], ["O", 0.024, 0.5092, 0.9608], ["O", 0.0023, 0.6181, 0.8188]]}, "definitions": "The barrier for holes is the channel's valence edge less the insulator's, and that for electrons is the insulator's conduction edge less the channel's. By our own rule, the glass's valence edge passes over one filled level for every 20 anions, which in oxides usually puts it 0.2 to 0.7 eV under the highest, and with nitrogen can put it further. Its conduction edge passes over up to as many empty levels that are spread over fewer than ten atoms.", "run_times": ["r²SCAN and HSE06 on the channel's crystal in our DFT code (4 atoms): 11 s on 16 vCPUs (Intel Xeon).", "melt, quench and vibrations of the glass with PET-MAD, 6 runs (99 atoms): 1,845 to 5,361 s each on 4 vCPUs (AMD EPYC).", "r²SCAN relaxation of the glass in our DFT code, 6 runs (99 atoms): 273 to 1,030 s each on 16 vCPUs (AMD EPYC, Intel Xeon).", "levels of the glass in our DFT code, once with HSE06 and twice with dielectric-dependent PBE0, 6 runs (99 atoms): 275 to 1,331 s each on 16 vCPUs (AMD EPYC, Intel Xeon).", "melt and quench of the insulator on the channel with PET-MAD, 10 runs (276 atoms): 1,128 to 3,268 s each on 16 vCPUs (AMD EPYC, Intel Xeon).", "r²SCAN relaxation of the stack in our DFT code, 10 runs (366 atoms): 390 to 1,088 s each on 16 vCPUs (AMD EPYC, Intel Xeon)."]}